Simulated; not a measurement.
{"formula": "MgHg3Te4", "space_group": "I-42m", "property": "lattice thermal conductivity", "of": {"temperature_K": 600}, "method": {"name": "the phonons' Boltzmann equation with three-phonon, four-phonon and isotope scattering, and wave-like tunnelling between branches, on forces from r²SCAN+rVV10", "program": "The DFT code, phono3py 4.13 and FourPhonon 1.3, with our own scripts for the force constants", "known_error": "In our tests near 300 K, some in PBEsol, crystals that were too anharmonic for this method or had imaginary modes came out at 0.3 to 4 times the measured value."}, "notes": ["Mg and Hg are ordered here on sites with like surroundings, over which a real sample may mix them at random. The conductivity is the ordered model's. Scattering by disorder is left out, so the disordered alloy's may be several times lower, above all where it mixes unlike masses.", "An element's sites are numbered in the order in which the structure lists them.", "Wavevectors q are in the reciprocal axes of the conventional cell.", "The values leave out spin–orbit coupling.", "The remaining notes are on the crystal's structure and ground state.", "The ground state's two gaps alone don't show whether spin–orbit coupling has inverted the bands.", "With spin–orbit coupling a gap in r²SCAN+rVV10 is usually too narrow, unless the bands are inverted, so it needn't be nearer the real one than the gap without."], "caution": "Some of these results are doubtful; see the notes after them.", "values": {"conductivity_W_per_m_K": null}, "structure": {"cell": {"a": 6.502, "c": 13.008}, "sites": [["Mg", "2a", 0, 0, 0], ["Hg", "2b", 0, 0, 0.5], ["Hg", "4d", 0, 0.5, 0.25], ["Te", "8i", 0.2471, 0.2471, 0.1236]], "relaxed_in": "r²SCAN+rVV10", "starting_structure": "a calculated one from the Alexandria database"}, "ground_state": {"method": "r²SCAN+rVV10", "program": "dft", "energy_above_hull_meV_per_atom": 13, "magnetic_order": "none"}, "notes_on_the_results": {"notes": ["The conductivity isn't settled, since in displacements as large as thermal motion's at 600 K the cubic forces are 37.7% of the harmonic ones, and we trust force constants of the lattice at rest only up to 30%. The fitted force constants give no imaginary phonon.", "Its phonons' widths are on average 24.0% of their frequencies, counting none as over 100%, where we trust this perturbation theory only up to 8%. Without four-phonon scattering, whose calculated rates are unsure once they are so high, the mean width would be 11.6%. The solution itself came to 0.26 W/(m K), as a mean over directions. That and the figures below may be far off, and count as no values. In our tests, crystals that were too anharmonic mostly came out at 0.4 to 0.9 times their measured conductivities, but CuI at 4 times. The force constants were fitted to the forces in 140 randomly displaced supercells, with Born charges found by perturbation theory with r²SCAN.", "By direction, the solution came to 0.26 W/(m K) in the plane of a and b, and 0.25 along c.", "The heat capacity is 1.20 MJ/(m³ K). In displacements as large as classical thermal motion's, the cubic forces are 38% of the harmonic ones. The strongest bonds set that figure, which says little of a loosely held atom. Over all the modes, most of which carry little heat, the phonons' widths are on average 24.0% of their frequencies, and would be 11.6% without four-phonon scattering. Four-phonon collisions make 60% of the scattering of those that carry the heat.", "Half of the heat is carried by phonons below 16 cm⁻¹, and nine tenths below 64, in a spectrum that reaches 258 and whose widest gap runs from 142 to 245. Half is carried by free paths of over 3.2 nm, in modes that hold 0.56% of the heat capacity. Half is carried by phonons that are faster than 1.4 km/s, and half by those that live longer than 2.5 ps. These medians follow whichever modes still carry the heat, so more scattering can raise them.", "By frequency, in steps of 10 cm⁻¹ from zero, the shares of the heat are 33, 24, 7, 4, 8, 11, 7, 1 and 1%, with 4% above 90. By branch, counted from the lowest at each wavevector, the first 6 carry 27, 28, 3, 2, 2 and 5%, and the other 18 together 34%.", "These are the 8 modes with the largest shares of the heat on this mesh of 1,210 wavevectors, each with its number of equivalent wavevectors, its frequency, speed and lifetime, and their joint share: branch 2 at q = (1/11, 0, 0), ×4, 7 cm⁻¹, 1.4 km/s, 51 ps, 8.0%; branch 1 at q = (1/11, 0, 1/5), ×8, 7 cm⁻¹, 0.98 km/s, 44 ps, 6.0%; branch 1 at q = (1/11, 0, 0), ×4, 6 cm⁻¹, 1.4 km/s, 33 ps, 4.7%; branch 1 at q = (0, 0, 1/5), ×2, 8 cm⁻¹, 1.4 km/s, 46 ps, 4.1%; branch 2 at q = (0, 0, 1/5), ×2, 8 cm⁻¹, 1.4 km/s, 46 ps, 4.1%; branch 2 at q = (1/11, 0, 1/5), ×8, 12 cm⁻¹, 1.5 km/s, 13 ps, 4.0%; branch 2 at q = (1/11, 1/11, 1/5), ×8, 10 cm⁻¹, 1.1 km/s, 24 ps, 3.4%; branch 2 at q = (1/11, 1/11, 0), ×4, 11 cm⁻¹, 1.5 km/s, 14 ps, 2.2%. The modes nearest Γ also stand for the longer waves that the mesh misses, so their shares, and those of the lowest frequencies, depend on the mesh. The four-phonon rates are sampled at random, so the lifetime and share of a mode that is scattered mostly that way can be far off.", "It would be 113% higher without four-phonon scattering, the same with one isotope of each element, and the same by relaxation times, which treat every collision as resisting the flow. Tunnelling between modes gives 56% of it, or 0.14 W/(m K), which is left out of the shares of the heat above. Our own correction for the longest sound waves, which phono3py's mesh samples poorly, gives 7% of the conductivity. In grains of 100 nm, whose walls scatter every phonon, it is 0.24 W/(m K), or 92% as much. Of the heat in those grains, tunnelling aside, half is carried below 20 cm⁻¹ and nine tenths below 64, and the lowest three branches carry 51%. With the bulk crystal's tunnelling, the conductivity within such a grain is 0.24 W/(m K) along a, 0.24 along b and 0.23 along c. Tunnelling isn't calculated again for the mean values without four-phonon scattering, with one isotope of each element and in grains, but is held at 0.14 W/(m K).", "By the fitted force constants, the lowest optical mode at Γ is 16 cm⁻¹, moving the atoms mostly perpendicular to c, with 74% of its kinetic energy on Hg (39% on Hg1 and 35% on Hg2) and 25% on Te; and the lowest mode of the waves that double the cell, at the zone-boundary point q = (0, 0, 1), is 10 cm⁻¹, with 78% of its kinetic energy on Hg (78% on Hg2) and 22% on Te. Under 40 cm⁻¹ the fit can be off by tens of cm⁻¹, and can hide a weak instability.", "At 600 K its phonons are strongly damped. Heat then also shifts their frequencies, which is left out, and can change the value by a third or more.", "A separate calculation of its harmonic spectrum, by frozen waves, found no imaginary mode at its own wavevectors.", "The remaining notes are on the crystal's structure and ground state.", "In r²SCAN+rVV10, a gap as narrow as this crystal's is often half the real one, or less."]}, "run_times": {"this_property": ["Drawing of randomly displaced supercells: 1 s on 4 vCPUs (AMD EPYC).", "r²SCAN+rVV10 single point, 144 runs: from 12 s (32 atoms, 12 k-points) to 52 s (40 atoms, 60 k-points) on 16 vCPUs (AMD EPYC), summing to 60 min.", "r²SCAN DFPT permittivity and Born charges with their ground state (8 atoms, 147 k-points, further k-points of its own for the field's response): 70 s on 16 vCPUs (AMD EPYC).", "phono3py and FourPhonon, phonon Boltzmann transport with three-phonon scattering and randomly sampled four-phonon processes, after a fit of force constants to given forces (8 atoms, 1,210 three-phonon q-points): 3.6 min on 16 vCPUs (AMD EPYC).", "Together these used 17 vCPU-hours."]}}